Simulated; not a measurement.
{"series": "Lone atoms going under NiSi₂(111)", "what_changes": "the guest", "about": "These values are gathered from the members' own records, and the series may have further members that aren't given here. A pair of members is compared in the methods that have both. The methods disagree on it if two put it in opposite orders, each by more than any stated margin, and it's otherwise too close to tell if one is within that margin. Signs are counted likewise. A percentage is null where the mean size is within the margin. Agreement between methods doesn't show that they're right.", "quantities": [{"quantity": "the shallow state's energy over that on the face, in eV", "methods_and_checks": ["Plane-wave PAW DFT in VASP 6.6.1, with its usual datasets at 450 eV. rev-vdW-DF2 made the structures, from the proposals of the learned potential PET-MAD. RPBE, BEEF-vdW and r²SCAN+rVV10 are single points on those, with all lengths scaled to each one's own lattice. The face is an ideal one, in a small cell with no other defect, and energies are electronic unless they say otherwise. The shallow zone is the first 2 to 3 Å under the face, and the deep one the next as many. The values are for one atom going under, while any others stay on the face. Our check against measurements, mostly quoted ones, had only lone atoms in pure metals, with no halogen and only two on a lattice site. It added the interstitials' zero-point energies. For the deepest H's energy against the enthalpy of solution in the bulk, in 14 cases (H), rev-vdW-DF2 was off by a mean 0.11 eV (24% of their mean size), and by 21% in the changes between them, which met our mark. The first figure is 42% in RPBE, 52% in BEEF-vdW and 23% in r²SCAN+rVV10. For the face's state against the deepest, beside the enthalpy of segregation, in 15 cases (C, S, Si and H), rev-vdW-DF2 was off by a mean 0.29 eV (23% of their mean size), and by 56% in the changes between them, which missed our mark. The first figure is 25% in RPBE, 25% in BEEF-vdW and 30% in r²SCAN+rVV10. Those on a lattice site were off by 0.70 eV (50%) and 0.75 eV (79%), against measurements that we had marked beforehand as weak. For the barriers against measured ones, most of which are of diffusion in the bulk and were set beside the inner hop's, in 15 cases (C, H, N and O), rev-vdW-DF2 was off by a mean 0.24 eV (18% of their mean size), and by 34% in the changes between them, which missed our mark. The first figure is 17% in RPBE, 19% in BEEF-vdW and 19% in r²SCAN+rVV10."], "members": [{"member": "H", "rev-vdW-DF2": 1.4, "RPBE": 1.42, "BEEF-vdW": 1.46, "r²SCAN+rVV10": 1.72}, {"member": "B", "note": "The shallow state has one of the film's atoms 1.3 Å off its site, so its energy includes that rearrangement. The shallow state isn't the lowest that was found. A structure with one of the film's atoms moved by over 1.5 Å lies 0.75 eV lower, in rev-vdW-DF2 on the structures' mesh, and such structures weren't sought for themselves. The top before the shallow state may be too high, as another route couldn't be settled in DFT. Its proposed saddle didn't converge. The top before the shallow state has a minimum on its inner side that lies 0.25 eV under that side's state, so the barrier from there is that much higher. The top before the shallow state is mainly a motion of other atoms than the one that goes in, so its prefactors are rough. The top before the deep state has a minimum on its outer side that lies 0.17 eV under that side's state, so the barrier from there is that much higher.", "rev-vdW-DF2": 0.45, "RPBE": 0.41, "BEEF-vdW": 0.42, "r²SCAN+rVV10": 0.72}, {"member": "C", "note": "The deep state has a whole plane of the film shifted sideways by 0.4 Å, so its energy may depend on the slab's size.", "rev-vdW-DF2": 0.42, "RPBE": 0.49, "BEEF-vdW": 0.52, "r²SCAN+rVV10": 0.61}, {"member": "N", "note": "The shallow state has a whole plane of the film shifted sideways by 0.3 Å, so its energy may depend on the slab's size. The deep state has a whole plane of the film shifted sideways by 0.3 Å, so its energy may depend on the slab's size. The top before the deep state has a minimum on its inner side that lies 0.11 eV under that side's state, so the barrier from there is that much higher.", "rev-vdW-DF2": 0.38, "RPBE": 0.51, "BEEF-vdW": 0.49, "r²SCAN+rVV10": 0.59}, {"member": "O", "note": "The deep state has a whole plane of the film shifted sideways by 0.3 Å, so its energy may depend on the slab's size.", "rev-vdW-DF2": 0.76, "RPBE": 0.95, "BEEF-vdW": 0.9, "r²SCAN+rVV10": 0.91}, {"member": "F", "note": "The top before the shallow state has a whole plane of the film shifted sideways by 0.3 Å, so its energy may depend on the slab's size. The top before the shallow state isn't on PET-MAD's lowest route, which gave none in DFT, so it may be too high. The search hadn't ended after 170 DFT calculations.", "rev-vdW-DF2": 3.48, "RPBE": 3.84, "BEEF-vdW": 3.67, "r²SCAN+rVV10": 4.09}, {"member": "S", "note": "The shallow state has one of the film's atoms 1.5 Å off its site, so its energy includes that rearrangement. The shallow state isn't the lowest that was found. A structure with one of the film's atoms moved by over 1.5 Å lies 0.84 eV lower, in rev-vdW-DF2 on the structures' mesh, and such structures weren't sought for themselves. The deep state has a whole plane of the film shifted sideways by 0.3 Å, so its energy may depend on the slab's size. The top before the deep state has a whole plane of the film shifted sideways by 0.4 Å, so its energy may depend on the slab's size.", "rev-vdW-DF2": 3.75, "RPBE": 3.8, "BEEF-vdW": 3.77, "r²SCAN+rVV10": 4.46}, {"member": "Cl", "note": "The shallow state has one of the film's atoms 1.3 Å off its site, so its energy includes that rearrangement. The shallow state isn't the lowest that was found. A structure with one of the film's atoms moved by over 1.5 Å lies 1.48 eV lower, in rev-vdW-DF2 on the structures' mesh, and such structures weren't sought for themselves. The deep state has a whole plane of the film shifted sideways by 0.3 Å, so its energy may depend on the slab's size. The top before the shallow state may be too high, as another route couldn't be settled in DFT. Its highest saddle lay under one of the two states. The top before the shallow state is mainly a motion of other atoms than the one that goes in, so its prefactors are rough. The top before the deep state has a whole plane of the film shifted sideways by 0.4 Å, so its energy may depend on the slab's size.", "rev-vdW-DF2": 5.68, "RPBE": 5.95, "BEEF-vdW": 5.93, "r²SCAN+rVV10": 6.65}], "agreement": {"margin": 0.05, "all methods": {"on_each_member's_sign": {"agree": 8, "disagree": 0}, "on_each_pair's_order": {"agree": 24, "disagree": 2, "too_close_to_tell": 2}}, "RPBE against rev-vdW-DF2": {"on_each_member's_sign": {"agree": 8, "disagree": 0}, "on_each_pair's_order": {"agree": 24, "disagree": 1, "too_close_to_tell": 3}, "mean_difference": 0.131, "mean_absolute_difference_as_percent_of_the_mean_size": 6.9, "mean_absolute_difference_in_changes_between_members_as_percent_of_their_mean_size": 7.1}, "BEEF-vdW against rev-vdW-DF2": {"on_each_member's_sign": {"agree": 8, "disagree": 0}, "on_each_pair's_order": {"agree": 25, "disagree": 1, "too_close_to_tell": 2}, "mean_difference": 0.105, "mean_absolute_difference_as_percent_of_the_mean_size": 5.5, "mean_absolute_difference_in_changes_between_members_as_percent_of_their_mean_size": 4.8}, "r²SCAN+rVV10 against rev-vdW-DF2": {"on_each_member's_sign": {"agree": 8, "disagree": 0}, "on_each_pair's_order": {"agree": 26, "disagree": 0, "too_close_to_tell": 2}, "mean_difference": 0.429, "mean_absolute_difference_as_percent_of_the_mean_size": 21.0, "mean_absolute_difference_in_changes_between_members_as_percent_of_their_mean_size": 15.1}}}, {"quantity": "the deep state's energy over that on the face, in eV", "methods_and_checks": ["Plane-wave PAW DFT in VASP 6.6.1, with its usual datasets at 450 eV. rev-vdW-DF2 made the structures, from the proposals of the learned potential PET-MAD. RPBE, BEEF-vdW and r²SCAN+rVV10 are single points on those, with all lengths scaled to each one's own lattice. The face is an ideal one, in a small cell with no other defect, and energies are electronic unless they say otherwise. The shallow zone is the first 2 to 3 Å under the face, and the deep one the next as many. The values are for one atom going under, while any others stay on the face. Our check against measurements, mostly quoted ones, had only lone atoms in pure metals, with no halogen and only two on a lattice site. It added the interstitials' zero-point energies. For the deepest H's energy against the enthalpy of solution in the bulk, in 14 cases (H), rev-vdW-DF2 was off by a mean 0.11 eV (24% of their mean size), and by 21% in the changes between them, which met our mark. The first figure is 42% in RPBE, 52% in BEEF-vdW and 23% in r²SCAN+rVV10. For the face's state against the deepest, beside the enthalpy of segregation, in 15 cases (C, S, Si and H), rev-vdW-DF2 was off by a mean 0.29 eV (23% of their mean size), and by 56% in the changes between them, which missed our mark. The first figure is 25% in RPBE, 25% in BEEF-vdW and 30% in r²SCAN+rVV10. Those on a lattice site were off by 0.70 eV (50%) and 0.75 eV (79%), against measurements that we had marked beforehand as weak. For the barriers against measured ones, most of which are of diffusion in the bulk and were set beside the inner hop's, in 15 cases (C, H, N and O), rev-vdW-DF2 was off by a mean 0.24 eV (18% of their mean size), and by 34% in the changes between them, which missed our mark. The first figure is 17% in RPBE, 19% in BEEF-vdW and 19% in r²SCAN+rVV10."], "members": [{"member": "H", "rev-vdW-DF2": 1.81, "RPBE": 1.88, "BEEF-vdW": 1.91, "r²SCAN+rVV10": 2.19}, {"member": "B", "note": "The shallow state has one of the film's atoms 1.3 Å off its site, so its energy includes that rearrangement. The shallow state isn't the lowest that was found. A structure with one of the film's atoms moved by over 1.5 Å lies 0.75 eV lower, in rev-vdW-DF2 on the structures' mesh, and such structures weren't sought for themselves. The top before the shallow state may be too high, as another route couldn't be settled in DFT. Its proposed saddle didn't converge. The top before the shallow state has a minimum on its inner side that lies 0.25 eV under that side's state, so the barrier from there is that much higher. The top before the shallow state is mainly a motion of other atoms than the one that goes in, so its prefactors are rough. The top before the deep state has a minimum on its outer side that lies 0.17 eV under that side's state, so the barrier from there is that much higher.", "rev-vdW-DF2": 1.16, "RPBE": 1.12, "BEEF-vdW": 1.12, "r²SCAN+rVV10": 1.59}, {"member": "C", "note": "The deep state has a whole plane of the film shifted sideways by 0.4 Å, so its energy may depend on the slab's size.", "rev-vdW-DF2": 0.9, "RPBE": 0.96, "BEEF-vdW": 0.98, "r²SCAN+rVV10": 1.28}, {"member": "N", "note": "The shallow state has a whole plane of the film shifted sideways by 0.3 Å, so its energy may depend on the slab's size. The deep state has a whole plane of the film shifted sideways by 0.3 Å, so its energy may depend on the slab's size. The top before the deep state has a minimum on its inner side that lies 0.11 eV under that side's state, so the barrier from there is that much higher.", "rev-vdW-DF2": 0.65, "RPBE": 0.78, "BEEF-vdW": 0.78, "r²SCAN+rVV10": 0.87}, {"member": "O", "note": "The deep state has a whole plane of the film shifted sideways by 0.3 Å, so its energy may depend on the slab's size.", "rev-vdW-DF2": 1.11, "RPBE": 1.31, "BEEF-vdW": 1.27, "r²SCAN+rVV10": 1.34}, {"member": "F", "note": "The top before the shallow state has a whole plane of the film shifted sideways by 0.3 Å, so its energy may depend on the slab's size. The top before the shallow state isn't on PET-MAD's lowest route, which gave none in DFT, so it may be too high. The search hadn't ended after 170 DFT calculations.", "rev-vdW-DF2": 3.52, "RPBE": 3.92, "BEEF-vdW": 3.73, "r²SCAN+rVV10": 4.15}, {"member": "S", "note": "The shallow state has one of the film's atoms 1.5 Å off its site, so its energy includes that rearrangement. The shallow state isn't the lowest that was found. A structure with one of the film's atoms moved by over 1.5 Å lies 0.84 eV lower, in rev-vdW-DF2 on the structures' mesh, and such structures weren't sought for themselves. The deep state has a whole plane of the film shifted sideways by 0.3 Å, so its energy may depend on the slab's size. The top before the deep state has a whole plane of the film shifted sideways by 0.4 Å, so its energy may depend on the slab's size.", "rev-vdW-DF2": 4.18, "RPBE": 4.22, "BEEF-vdW": 4.22, "r²SCAN+rVV10": 5.02}, {"member": "Cl", "note": "The shallow state has one of the film's atoms 1.3 Å off its site, so its energy includes that rearrangement. The shallow state isn't the lowest that was found. A structure with one of the film's atoms moved by over 1.5 Å lies 1.48 eV lower, in rev-vdW-DF2 on the structures' mesh, and such structures weren't sought for themselves. The deep state has a whole plane of the film shifted sideways by 0.3 Å, so its energy may depend on the slab's size. The top before the shallow state may be too high, as another route couldn't be settled in DFT. Its highest saddle lay under one of the two states. The top before the shallow state is mainly a motion of other atoms than the one that goes in, so its prefactors are rough. The top before the deep state has a whole plane of the film shifted sideways by 0.4 Å, so its energy may depend on the slab's size.", "rev-vdW-DF2": 6.39, "RPBE": 6.65, "BEEF-vdW": 6.64, "r²SCAN+rVV10": 7.56}], "agreement": {"margin": 0.05, "all methods": {"on_each_member's_sign": {"agree": 8, "disagree": 0}, "on_each_pair's_order": {"agree": 27, "disagree": 1}}, "RPBE against rev-vdW-DF2": {"on_each_member's_sign": {"agree": 8, "disagree": 0}, "on_each_pair's_order": {"agree": 27, "disagree": 0, "too_close_to_tell": 1}, "mean_difference": 0.14, "mean_absolute_difference_as_percent_of_the_mean_size": 6.1, "mean_absolute_difference_in_changes_between_members_as_percent_of_their_mean_size": 7.2}, "BEEF-vdW against rev-vdW-DF2": {"on_each_member's_sign": {"agree": 8, "disagree": 0}, "on_each_pair's_order": {"agree": 27, "disagree": 0, "too_close_to_tell": 1}, "mean_difference": 0.116, "mean_absolute_difference_as_percent_of_the_mean_size": 5.1, "mean_absolute_difference_in_changes_between_members_as_percent_of_their_mean_size": 4.9}, "r²SCAN+rVV10 against rev-vdW-DF2": {"on_each_member's_sign": {"agree": 8, "disagree": 0}, "on_each_pair's_order": {"agree": 27, "disagree": 0, "too_close_to_tell": 1}, "mean_difference": 0.535, "mean_absolute_difference_as_percent_of_the_mean_size": 21.7, "mean_absolute_difference_in_changes_between_members_as_percent_of_their_mean_size": 16.3}}}, {"quantity": "the barrier from the face to the shallow state, in eV", "methods_and_checks": ["Plane-wave PAW DFT in VASP 6.6.1, with its usual datasets at 450 eV. rev-vdW-DF2 made the structures, from the proposals of the learned potential PET-MAD. RPBE, BEEF-vdW and r²SCAN+rVV10 are single points on those, with all lengths scaled to each one's own lattice. The face is an ideal one, in a small cell with no other defect, and energies are electronic unless they say otherwise. The shallow zone is the first 2 to 3 Å under the face, and the deep one the next as many. The values are for one atom going under, while any others stay on the face. Our check against measurements, mostly quoted ones, had only lone atoms in pure metals, with no halogen and only two on a lattice site. It added the interstitials' zero-point energies. For the deepest H's energy against the enthalpy of solution in the bulk, in 14 cases (H), rev-vdW-DF2 was off by a mean 0.11 eV (24% of their mean size), and by 21% in the changes between them, which met our mark. The first figure is 42% in RPBE, 52% in BEEF-vdW and 23% in r²SCAN+rVV10. For the face's state against the deepest, beside the enthalpy of segregation, in 15 cases (C, S, Si and H), rev-vdW-DF2 was off by a mean 0.29 eV (23% of their mean size), and by 56% in the changes between them, which missed our mark. The first figure is 25% in RPBE, 25% in BEEF-vdW and 30% in r²SCAN+rVV10. Those on a lattice site were off by 0.70 eV (50%) and 0.75 eV (79%), against measurements that we had marked beforehand as weak. For the barriers against measured ones, most of which are of diffusion in the bulk and were set beside the inner hop's, in 15 cases (C, H, N and O), rev-vdW-DF2 was off by a mean 0.24 eV (18% of their mean size), and by 34% in the changes between them, which missed our mark. The first figure is 17% in RPBE, 19% in BEEF-vdW and 19% in r²SCAN+rVV10."], "members": [{"member": "H", "rev-vdW-DF2": 1.68, "RPBE": 1.72, "BEEF-vdW": 1.78, "r²SCAN+rVV10": 2.0}, {"member": "B", "note": "The shallow state has one of the film's atoms 1.3 Å off its site, so its energy includes that rearrangement. The shallow state isn't the lowest that was found. A structure with one of the film's atoms moved by over 1.5 Å lies 0.75 eV lower, in rev-vdW-DF2 on the structures' mesh, and such structures weren't sought for themselves. The top before the shallow state may be too high, as another route couldn't be settled in DFT. Its proposed saddle didn't converge. The top before the shallow state has a minimum on its inner side that lies 0.25 eV under that side's state, so the barrier from there is that much higher. The top before the shallow state is mainly a motion of other atoms than the one that goes in, so its prefactors are rough. The top before the deep state has a minimum on its outer side that lies 0.17 eV under that side's state, so the barrier from there is that much higher.", "rev-vdW-DF2": 0.8, "RPBE": 0.72, "BEEF-vdW": 0.74, "r²SCAN+rVV10": 1.16}, {"member": "C", "note": "The deep state has a whole plane of the film shifted sideways by 0.4 Å, so its energy may depend on the slab's size.", "rev-vdW-DF2": 0.77, "RPBE": 0.83, "BEEF-vdW": 0.86, "r²SCAN+rVV10": 1.0}, {"member": "N", "note": "The shallow state has a whole plane of the film shifted sideways by 0.3 Å, so its energy may depend on the slab's size. The deep state has a whole plane of the film shifted sideways by 0.3 Å, so its energy may depend on the slab's size. The top before the deep state has a minimum on its inner side that lies 0.11 eV under that side's state, so the barrier from there is that much higher.", "rev-vdW-DF2": 1.11, "RPBE": 1.27, "BEEF-vdW": 1.24, "r²SCAN+rVV10": 1.5}, {"member": "O", "note": "The deep state has a whole plane of the film shifted sideways by 0.3 Å, so its energy may depend on the slab's size.", "rev-vdW-DF2": 1.68, "RPBE": 1.94, "BEEF-vdW": 1.87, "r²SCAN+rVV10": 2.08}, {"member": "F", "note": "The top before the shallow state has a whole plane of the film shifted sideways by 0.3 Å, so its energy may depend on the slab's size. The top before the shallow state isn't on PET-MAD's lowest route, which gave none in DFT, so it may be too high. The search hadn't ended after 170 DFT calculations.", "rev-vdW-DF2": 4.23, "RPBE": 4.57, "BEEF-vdW": 4.42, "r²SCAN+rVV10": 4.96}, {"member": "S", "note": "The shallow state has one of the film's atoms 1.5 Å off its site, so its energy includes that rearrangement. The shallow state isn't the lowest that was found. A structure with one of the film's atoms moved by over 1.5 Å lies 0.84 eV lower, in rev-vdW-DF2 on the structures' mesh, and such structures weren't sought for themselves. The deep state has a whole plane of the film shifted sideways by 0.3 Å, so its energy may depend on the slab's size. The top before the deep state has a whole plane of the film shifted sideways by 0.4 Å, so its energy may depend on the slab's size.", "rev-vdW-DF2": 3.86, "RPBE": 3.91, "BEEF-vdW": 3.88, "r²SCAN+rVV10": 4.58}, {"member": "Cl", "note": "The shallow state has one of the film's atoms 1.3 Å off its site, so its energy includes that rearrangement. The shallow state isn't the lowest that was found. A structure with one of the film's atoms moved by over 1.5 Å lies 1.48 eV lower, in rev-vdW-DF2 on the structures' mesh, and such structures weren't sought for themselves. The deep state has a whole plane of the film shifted sideways by 0.3 Å, so its energy may depend on the slab's size. The top before the shallow state may be too high, as another route couldn't be settled in DFT. Its highest saddle lay under one of the two states. The top before the shallow state is mainly a motion of other atoms than the one that goes in, so its prefactors are rough. The top before the deep state has a whole plane of the film shifted sideways by 0.4 Å, so its energy may depend on the slab's size.", "rev-vdW-DF2": 5.69, "RPBE": 5.97, "BEEF-vdW": 5.94, "r²SCAN+rVV10": 6.69}], "agreement": {"margin": 0.05, "all methods": {"on_each_member's_sign": {"agree": 8, "disagree": 0}, "on_each_pair's_order": {"agree": 26, "disagree": 1, "too_close_to_tell": 1}}, "RPBE against rev-vdW-DF2": {"on_each_member's_sign": {"agree": 8, "disagree": 0}, "on_each_pair's_order": {"agree": 26, "disagree": 0, "too_close_to_tell": 2}, "mean_difference": 0.139, "mean_absolute_difference_as_percent_of_the_mean_size": 6.4, "mean_absolute_difference_in_changes_between_members_as_percent_of_their_mean_size": 8.1}, "BEEF-vdW against rev-vdW-DF2": {"on_each_member's_sign": {"agree": 8, "disagree": 0}, "on_each_pair's_order": {"agree": 26, "disagree": 0, "too_close_to_tell": 2}, "mean_difference": 0.114, "mean_absolute_difference_as_percent_of_the_mean_size": 5.2, "mean_absolute_difference_in_changes_between_members_as_percent_of_their_mean_size": 5.6}, "r²SCAN+rVV10 against rev-vdW-DF2": {"on_each_member's_sign": {"agree": 8, "disagree": 0}, "on_each_pair's_order": {"agree": 26, "disagree": 0, "too_close_to_tell": 2}, "mean_difference": 0.519, "mean_absolute_difference_as_percent_of_the_mean_size": 20.9, "mean_absolute_difference_in_changes_between_members_as_percent_of_their_mean_size": 14.3}}}, {"quantity": "the barrier from the shallow state to the deep state, in eV", "methods_and_checks": ["Plane-wave PAW DFT in VASP 6.6.1, with its usual datasets at 450 eV. rev-vdW-DF2 made the structures, from the proposals of the learned potential PET-MAD. RPBE, BEEF-vdW and r²SCAN+rVV10 are single points on those, with all lengths scaled to each one's own lattice. The face is an ideal one, in a small cell with no other defect, and energies are electronic unless they say otherwise. The shallow zone is the first 2 to 3 Å under the face, and the deep one the next as many. The values are for one atom going under, while any others stay on the face. Our check against measurements, mostly quoted ones, had only lone atoms in pure metals, with no halogen and only two on a lattice site. It added the interstitials' zero-point energies. For the deepest H's energy against the enthalpy of solution in the bulk, in 14 cases (H), rev-vdW-DF2 was off by a mean 0.11 eV (24% of their mean size), and by 21% in the changes between them, which met our mark. The first figure is 42% in RPBE, 52% in BEEF-vdW and 23% in r²SCAN+rVV10. For the face's state against the deepest, beside the enthalpy of segregation, in 15 cases (C, S, Si and H), rev-vdW-DF2 was off by a mean 0.29 eV (23% of their mean size), and by 56% in the changes between them, which missed our mark. The first figure is 25% in RPBE, 25% in BEEF-vdW and 30% in r²SCAN+rVV10. Those on a lattice site were off by 0.70 eV (50%) and 0.75 eV (79%), against measurements that we had marked beforehand as weak. For the barriers against measured ones, most of which are of diffusion in the bulk and were set beside the inner hop's, in 15 cases (C, H, N and O), rev-vdW-DF2 was off by a mean 0.24 eV (18% of their mean size), and by 34% in the changes between them, which missed our mark. The first figure is 17% in RPBE, 19% in BEEF-vdW and 19% in r²SCAN+rVV10."], "members": [{"member": "H", "rev-vdW-DF2": 0.68, "RPBE": 0.7, "BEEF-vdW": 0.74, "r²SCAN+rVV10": 0.74}, {"member": "C", "note": "The deep state has a whole plane of the film shifted sideways by 0.4 Å, so its energy may depend on the slab's size.", "rev-vdW-DF2": 0.93, "RPBE": 0.91, "BEEF-vdW": 0.94, "r²SCAN+rVV10": 1.13}, {"member": "N", "note": "The shallow state has a whole plane of the film shifted sideways by 0.3 Å, so its energy may depend on the slab's size. The deep state has a whole plane of the film shifted sideways by 0.3 Å, so its energy may depend on the slab's size. The top before the deep state has a minimum on its inner side that lies 0.11 eV under that side's state, so the barrier from there is that much higher.", "rev-vdW-DF2": 0.72, "RPBE": 0.66, "BEEF-vdW": 0.69, "r²SCAN+rVV10": 0.76}, {"member": "O", "note": "The deep state has a whole plane of the film shifted sideways by 0.3 Å, so its energy may depend on the slab's size.", "rev-vdW-DF2": 1.16, "RPBE": 1.19, "BEEF-vdW": 1.2, "r²SCAN+rVV10": 1.34}, {"member": "Cl", "note": "The shallow state has one of the film's atoms 1.3 Å off its site, so its energy includes that rearrangement. The shallow state isn't the lowest that was found. A structure with one of the film's atoms moved by over 1.5 Å lies 1.48 eV lower, in rev-vdW-DF2 on the structures' mesh, and such structures weren't sought for themselves. The deep state has a whole plane of the film shifted sideways by 0.3 Å, so its energy may depend on the slab's size. The top before the shallow state may be too high, as another route couldn't be settled in DFT. Its highest saddle lay under one of the two states. The top before the shallow state is mainly a motion of other atoms than the one that goes in, so its prefactors are rough. The top before the deep state has a whole plane of the film shifted sideways by 0.4 Å, so its energy may depend on the slab's size.", "rev-vdW-DF2": 1.02, "RPBE": 1.01, "BEEF-vdW": 1.0, "r²SCAN+rVV10": 1.29}], "agreement": {"margin": 0.05, "all methods": {"on_each_member's_sign": {"agree": 5, "disagree": 0}, "on_each_pair's_order": {"agree": 8, "disagree": 0, "too_close_to_tell": 2}}, "RPBE against rev-vdW-DF2": {"on_each_member's_sign": {"agree": 5, "disagree": 0}, "on_each_pair's_order": {"agree": 9, "disagree": 0, "too_close_to_tell": 1}, "mean_difference": -0.008, "mean_absolute_difference_as_percent_of_the_mean_size": 3.1, "mean_absolute_difference_in_changes_between_members_as_percent_of_their_mean_size": 17.5}, "BEEF-vdW against rev-vdW-DF2": {"on_each_member's_sign": {"agree": 5, "disagree": 0}, "on_each_pair's_order": {"agree": 9, "disagree": 0, "too_close_to_tell": 1}, "mean_difference": 0.012, "mean_absolute_difference_as_percent_of_the_mean_size": 3.5, "mean_absolute_difference_in_changes_between_members_as_percent_of_their_mean_size": 19.0}, "r²SCAN+rVV10 against rev-vdW-DF2": {"on_each_member's_sign": {"agree": 5, "disagree": 0}, "on_each_pair's_order": {"agree": 8, "disagree": 0, "too_close_to_tell": 2}, "mean_difference": 0.15, "mean_absolute_difference_as_percent_of_the_mean_size": 16.6, "mean_absolute_difference_in_changes_between_members_as_percent_of_their_mean_size": 47.6}}}]}